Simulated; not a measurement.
{"film": "amorphous In–Ga–Zn oxide (In:Ga:Zn = 1:1:2)", "defect": "an oxygen vacancy", "method": "Plane-wave PAW DFT in VASP 6.6.1, with the potentials In_d, Ga_d_GW, Zn, O and H, at 450 eV, in a periodic amorphous cell of about 72 metal atoms, made self-consistent at the one k-point (¼, ¼, ¼). Each run begins with a rough one in PBEsol, which in a charged cell gives a BRMIX warning, as it starts from neutral atoms. Every run is a single point at a structure that r²SCAN relaxed in our DFT code, in a cell that a learned potential had quenched. A defect's structure is a minimum from a search about one site. It needn't be the lowest there, nor its charge the stable one. The cell has one defect for about 100 O, and a uniform background cancels any charge. Its O are matched to the perfect film's by the least movement, which also names any vacant site, and a distance from the defect is from the nearest of that site and its H. r²SCAN and LAK are meta-GGAs, and HSE06 is a screened hybrid. A quadrupole coupling, as NMR sees it, is C_Q = eQV_zz/h, where V_zz is the largest principal value in size of the electric field gradient at the nucleus, with the atoms at rest and no spin. η is that tensor's asymmetry, from 0 to 1, and near 1 the sign of C_Q means little. Q is 2.85783 for ²H, −25.58 for ¹⁷O, 772 for ¹¹⁵In, 107 for ⁷¹Ga and 122 for ⁶⁷Zn, in mb (Pyykkö, Mol. Phys. 116, 1328, 2018), the last good to 8%. The cores are frozen, so their polarisation is left out. The atoms described are any H, any hydroxyl's O, the nearest metal to any H on metal and, where electrons are trapped, the nearby metal or pair of metals whose spheres gain most s electrons in r²SCAN. Beside an H, those must also match the metals that hold the electrons in our DFT code. If that leaves no O or no metal, the most changed one is added, which is that within 4 Å whose 1s level the defect moves most, up or down. In, Ga and Zn count as bonded to O within 2.65, 2.35 and 2.5 Å, and to H within 2.45, 2.2 and 2.25, and H to O within 1.3.", "film's_making": "The film is modelled by 8 cubic, periodic and stoichiometric cells of 162 atoms, with no surface and no hydrogen of their own. A learned potential cooled each from a melt, at 30 K/ps from 1,900 to 700 K, at no pressure. Most compositions were cooled more slowly, but those like this one then tend to crystallise. r²SCAN relaxed the cells to zero pressure, though a cube keeps a shear stress of about 1 GPa, and aged them: it put a vacancy (neutral, and +2) or a proton at each O, or a hydride beside each metal atom, relaxed, undid that and relaxed again, and kept any form that was over 0.04 eV lower with no O–O or metal–metal bond. A wider search can still find lower ones. A sputtered or ALD film isn't made so, and its structure may differ.", "known_errors": "Against PySCF's r²SCAN with all electrons in 11 small molecules, the gradients at In, Ga and Zn were on average 10 to 12% too small with the usual potentials, and 2 to 4% with semicore ones, which free the next s and p shells. With either they were about 4% too small at O, and 3% too large at H. In four cells of amorphous InGaZnO₄, semicore potentials raised In's by 10%, Ga's by 9% and Zn's by 4%. No value here is corrected for that. In five defects' cells with the usual potentials, a cutoff of 600 eV or four k-points moved an element's in r²SCAN by under 1% on average. No larger cell was tried, and no second code has repeated a film.", "lab_check": "Against seven measured couplings of Zn, Ga and O in crystalline oxides and hydroxides, r²SCAN's median miss was 20%, which misses our bar of 15%, LAK's 20% and HSE06's 18%. r²SCAN's were 20 to 26% too small at three Ga, 43% at the one Zn, and up to 17% too large at three O. With semicore potentials, which we tried afterwards, its median miss was 18%. We found none at In or H, or in a film.", "series": "Quadrupole couplings: oxygen vacancies in amorphous In–Ga–Zn oxide (In:Ga:Zn = 1:1:2)", "cell": {"name": "cell 7, site 125", "atoms_with_no_defect": "In18 Ga18 Zn36 O90", "side_Å": 12.91, "film's_density_g/cm³": 5.67}, "charge": "0", "metals_about_the_vacant_site_in_the_perfect_film": "InZn2", "atoms_within_4_Å_of_the_defect_or_described_below,_by_their_numbers_in_this_cell,_xyz_in_Å": "the vacant site: 0.00 0.00 0.00; O 120: -1.17 0.98 -0.81; Zn 39: 1.79 0.27 0.67; Zn 50: -0.22 -1.78 -0.80; O 159: 1.30 -1.64 0.43; O 97: 1.39 2.02 -0.15; Ga 29: -0.15 2.49 -1.09; In 2: -2.36 1.08 0.88; O 157: -2.01 -1.94 -0.11; O 90: 1.65 0.85 2.54; O 133: -0.99 2.37 1.83; O 74: -0.47 -1.30 -2.87; Zn 68: -2.76 0.65 -2.11; Ga 18: 0.12 1.76 3.14; O 112: -3.05 -0.19 2.33; O 99: 3.83 -0.53 0.39; Zn 53: -1.69 -1.04 3.36; O 96: -1.16 -2.79 2.50", "nuclei": [{"nucleus": "¹⁷O of atom 74", "is": "the most changed O within 4 Å", "neighbours_(and_how_many_O_each_metal_has)": "Ga at 1.83 Å (4 O), Ga at 1.85 Å (4 O), Zn at 2.14 Å (4 O)", "from_the_defect_Å": 3.19, "in_the_perfect_film": "Ga at 1.79 Å (4 O), Ga at 1.80 Å (4 O)", "moved_from_there_Å": 0.36, "in_the_perfect_film_in_r²SCAN": {"C_Q_MHz": 4.47, "η": 0.93}, "C_Q_MHz": {"r²SCAN": 5.44, "LAK": 5.1, "HSE06": 5.62}, "η": {"r²SCAN": 0.46, "LAK": 0.44, "HSE06": 0.48}}, {"nucleus": "⁷¹Ga of atom 29", "is": "a metal with a share of the trapped electrons", "neighbours": "O at 1.85 and 1.86 Å; nearest metal In at 2.76 Å", "from_the_defect_Å": 2.73, "in_the_perfect_film": "O at 1.79, 1.80, 1.89 and 1.92 Å; nearest metal In at 3.01 Å", "moved_from_there_Å": 1.3, "s_electrons_gained_in_r²SCAN": 0.15, "in_the_perfect_film_in_r²SCAN": {"C_Q_MHz": 27.1, "η": 0.87}, "C_Q_MHz": {"r²SCAN": 53.8, "LAK": 54.3, "HSE06": 55.4}, "η": {"r²SCAN": 0.41, "LAK": 0.44, "HSE06": 0.42}}], "other_atoms_within_4_Å": {"columns": "the atom (and its neighbours), its distance from the defect in Å, C_Q in MHz in the perfect film in r²SCAN, the same here in r²SCAN, LAK and HSE06, and η here in r²SCAN", "rows": ["O 120 (InGaZn, was InGaZn2) 1.73 3.14 -3.18 -3.01 -3.38 0.95", "Zn 39 (4 O) 1.93 29.8 24.4 24.9 25.1 0.69", "Zn 50 (4 O) 1.97 34.0 20.8 21.2 21.3 0.87", "O 159 (InZn2, was In2Zn2) 2.14 -1.54 -2.81 -2.64 -2.99 0.47", "O 97 (GaZn2, was InGaZn) 2.45 5.18 5.64 5.31 5.77 0.41", "In 2 (5 O) 2.74 323 287 282 301 0.69", "O 157 (GaZn2, was InGaZn2) 2.80 -3.17 3.80 3.60 3.93 0.66", "O 90 (Ga2Zn) 3.15 5.00 5.15 4.76 5.37 0.09", "O 133 (In2Ga, was InGa2) 3.15 4.36 4.20 3.89 4.40 0.41", "Zn 68 (4 O) 3.54 55.0 41.8 42.4 42.0 0.20", "Ga 18 (4 O) 3.61 -7.1 9.7 9.6 10.0 0.78", "O 112 (InZn2) 3.84 5.11 4.69 4.42 4.90 0.33", "O 99 (In2GaZn) 3.89 -2.05 -1.89 -1.85 -1.94 0.82", "Zn 53 (4 O) 3.91 34.9 32.6 33.2 32.8 0.42", "O 96 (InGaZn2) 3.92 -3.14 -2.95 -2.80 -3.10 0.70"]}, "run_times": ["r²SCAN ground state, with core levels and field gradients, in VASP, 2 runs (161 to 162 atoms): 710 to 900 s each on 16 vCPUs (AMD EPYC).", "LAK ground state, with core levels and field gradients, in VASP (161 atoms): 936 s on 16 vCPUs (Intel Xeon).", "HSE06 ground state, with core levels and field gradients, in VASP (161 atoms): 3,076 s on 16 vCPUs (AMD EPYC)."]}